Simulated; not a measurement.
{"formula": "Ta5Au", "space_group": "Cmmm", "property": "relaxed structure and formation energy", "method": {"name": "r²SCAN", "program": "our DFT code", "known_error": "On alloys and other crystals with few anions or none in our tests, it missed measured formation enthalpies by 0.05 eV per atom and volumes by 1.5% on average. Its competing phases and elements may have used any of our builds. Put on one zero, their energies agreed within 0.13 meV per atom in nine of ten, but about one magnetic run in fifty ended in another state."}, "notes": ["A learned potential took the relaxation's first steps, and DFT finished it. No distortion of lower symmetry was looked for, except any that an order of spins or orbitals brings, so the crystal may be unstable against one.", "The values with spin–orbit coupling rest on a further run, with no atom moved. All the others leave it out. In our tests on six compounds, our DFT code and VASP differed by 0.01 eV per atom on average in the coupling's effect on the formation energy.", "The hull is built from a list of measured and predicted phases of these elements, in the same method. Most of those were relaxed by a learned potential and then loosely by DFT, which in a few left the potential's cell as it was.", "In our tests the cohesive energies of 22 transition metals missed by 0.4 eV per atom on average, and a compound carries its elements' errors in proportion.", "The states at the Fermi level are averaged over about 0.1 eV.", "A label such as Ta1 counts that element's sites, in the structure's order.", "The formation energy is relative to bcc Ta and fcc Au."], "structure": {"cell": {"a": 4.64, "b": 13.485, "c": 3.4}, "sites": [["Ta", "2a", 0, 0, 0], ["Ta", "4i", 0, 0.3294, 0], ["Ta", "4j", 0, 0.1638, 0.5], ["Au", "2c", 0.5, 0, 0.5]], "relaxed_in": "r²SCAN", "before_relaxation": {"source": "a calculated one from the Alexandria database", "space_group": "Cmmm", "cell": {"a": 4.638, "b": 13.584, "c": 3.433}, "sites": [["Ta", "2a", 0, 0, 0], ["Ta", "4i", 0, 0.3298, 0], ["Ta", "4j", 0, 0.1641, 0.5], ["Au", "2c", 0.5, 0, 0.5]]}}, "values": {"formation_energy_eV_per_atom": -0.025, "energy_above_hull_meV_per_atom": 59, "cohesive_energy_eV_per_atom": 7.23, "band_gap_eV": 0.0, "states_at_fermi_level_per_eV_per_atom": 0.82, "unenhanced_sommerfeld_coefficient_mJ_per_K2_per_mol_of_atoms": 1.93, "density_g_per_cm3": 17.2, "volume_Å3_per_atom": 17.73, "magnetic_order": "none", "formation_energy_with_spin_orbit_eV_per_atom": -0.042, "band_gap_with_spin_orbit_eV": 0.0, "states_at_fermi_level_with_spin_orbit_per_eV_per_atom": 0.84, "dimensions_of_bonding": 3, "is_polar": false, "nearest_neighbours_Å": {"Ta–Ta": 2.79, "Ta–Au": 2.86}, "neighbours": {"Ta1": "10 Ta (4 at 2.79, 4 at 3.27 and 2 at 3.40 Å) and 4 Au at 2.88 Å", "Ta2": "12 Ta at 2.81 to 3.40 Å and 2 Au at 2.86 Å", "Ta3": "12 Ta (8 at 2.79 to 2.88 and 4 at 3.28 to 3.40 Å) and 2 Au at 3.20 Å", "Au": "12 Ta (4 at 2.86, 4 at 2.88 and 4 at 3.20 Å)"}, "shortest_distances_of_other_pairs_Å": {"Au–Au": 3.4}, "lowest_mixture_of_other_formulas": [{"formula": "Ta8Au", "space_group": "I4/mmm", "share_of_atoms": 0.808, "formation_energy_eV_per_atom": -0.062, "structure_is_from": "Alexandria"}, {"formula": "Ta3Au2", "space_group": "I4/mmm", "share_of_atoms": 0.192, "formation_energy_eV_per_atom": -0.172, "structure_is_by_analogy": true}], "energy_above_that_mixture_meV_per_atom": 59}, "notes_on_the_results": {"notes": ["No lower state came from starting with parallel or opposed spins."]}, "run_times": {"relaxation_and_ground_state": ["The learned potential PET-MAD, first guess at the structure, which DFT may not use (6 atoms): 10 s on 4 vCPUs (AMD EPYC).", "Our DFT code, r²SCAN single point, 11 runs (6 atoms): from 10 s (80 k-points, spin-polarised) to 32 s (320 k-points, spin-polarised, light settings) on 4 vCPUs (Intel Xeon), summing to 3.3 min.", "Our DFT code, r²SCAN relaxation (6 atoms, 336 k-points, 7 steps): 22 s on 4 vCPUs (Intel Xeon).", "Our DFT code, r²SCAN relaxation (6 atoms, 864 k-points, 4 steps): 10 s on 16 vCPUs (Intel Xeon).", "Our DFT code, r²SCAN single point with band energies (6 atoms, 384 k-points, bands at 358 k-points): 8 s on 16 vCPUs (Intel Xeon).", "Our DFT code, r²SCAN single point with density of states (6 atoms, 243 k-points, 1,944-point k-mesh for the density of states): 21 s on 4 vCPUs (Intel Xeon).", "Our DFT code, r²SCAN+SOC single point with density of states (6 atoms, 243 k-points, 1,944-point k-mesh for the density of states): 36 s on 16 vCPUs (Intel Xeon).", "Together these used 31 vCPU-minutes."]}}